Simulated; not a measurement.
{"material": "amorphous Hf₈₅Ti₁₅ oxide", "nominal_atomic_percent": {"Hf": 28.33, "O": 66.67, "Ti": 5.0}, "how_its_cells_were_made": "The learned potential PET-MAD-S 1.6 cooled 6 melts of about 99 atoms (starting temperature 4100 to 4300 K) at 90 to 96 K/ps, with its pressure corrected to DFT's, to 45% of their starting temperature, and then to 300 K in a few ps. VASP, in r²SCAN+rVV10 without spin, then relaxed each glass's atoms and volume at 0 K. Springs kept the hot anions from pairing. So fast a quench leaves more disorder than a real glass has, and the composition may really crystallise or unmix.", "cell": "Number 6 of 6. One cell's values scatter about the glass's.", "atoms_in_the_cell": {"Hf": 28, "O": 66, "Ti": 5}, "structure": {"method": "A learned potential's quench, last relaxed in r²SCAN+rVV10 by our DFT code.", "cubic_cell_side_angstrom": 10.569, "positions_angstrom": {"Hf": [[0.91, 10.39, 6.31], [6.42, 4.91, 8.8], [7.76, 7.45, 10.21], [9.39, 9.85, 9.46], [4.02, 7.18, 8.56], [3.78, 4.6, 3.2], [5.08, 1.39, 5.44], [6.54, 4.99, 1.39], [0.57, 2.96, 4.31], [0.11, 1.63, 1.21], [3.04, 4.43, 6.58], [2.04, 10.19, 9.05], [0.66, 3.09, 8.6], [8.05, 1.92, 6.93], [0.44, 6.95, 4.86], [8.14, 10.31, 2.21], [4.76, 2.22, 8.69], [9.3, 4.88, 6.27], [5.57, 8.04, 2.41], [7.86, 3.17, 3.67], [3.54, 8.69, 5.42], [2.65, 7.21, 0.99], [5.4, 1.95, 1.78], [2.85, 4.12, 0.04], [2.8, 0.09, 2.91], [0.75, 6.81, 8.76], [6.12, 6.13, 5.89], [6.2, 9.46, 7.43]], "O": [[7.25, 8.06, 6.47], [8.97, 8.82, 0.75], [6.43, 9.57, 1.29], [5.81, 3.74, 2.98], [6.74, 2.4, 5.36], [5.18, 10.0, 5.68], [0.01, 6.39, 6.87], [4.2, 8.97, 3.49], [5.95, 1.16, 10.36], [5.01, 3.86, 10.04], [4.33, 8.37, 0.76], [1.91, 8.93, 2.09], [7.55, 5.45, 7.26], [10.51, 5.01, 4.52], [1.2, 1.16, 7.98], [9.35, 3.41, 7.73], [2.38, 10.29, 4.83], [4.36, 1.38, 3.59], [4.48, 5.21, 5.07], [5.96, 6.88, 9.32], [0.93, 4.97, 9.45], [4.9, 5.25, 7.54], [2.34, 8.15, 9.46], [8.74, 1.0, 8.63], [9.71, 2.65, 2.77], [1.51, 2.57, 0.04], [2.48, 3.76, 4.49], [8.72, 0.8, 0.55], [4.1, 2.57, 6.68], [0.68, 7.32, 0.48], [9.1, 2.98, 5.3], [7.27, 7.0, 1.65], [1.53, 1.64, 2.72], [6.93, 2.93, 8.54], [2.93, 3.46, 8.62], [6.35, 6.97, 4.03], [7.42, 9.24, 9.14], [7.6, 4.96, 4.83], [2.36, 5.37, 1.87], [10.05, 7.35, 2.99], [2.36, 7.21, 4.73], [7.82, 8.96, 3.7], [4.83, 6.11, 2.05], [4.77, 9.19, 8.86], [2.61, 9.45, 7.14], [9.68, 2.92, 10.3], [7.69, 5.34, 10.3], [6.02, 0.96, 7.48], [0.35, 1.36, 5.36], [7.09, 1.3, 2.92], [3.64, 0.76, 9.42], [1.09, 3.83, 6.7], [2.52, 6.27, 7.52], [8.2, 4.9, 2.52], [4.85, 7.7, 6.69], [0.22, 9.36, 8.11], [3.8, 3.22, 1.63], [9.39, 7.45, 9.16], [7.11, 3.04, 0.97], [0.6, 10.46, 10.52], [10.42, 8.92, 5.38], [4.06, 0.37, 1.31], [8.19, 10.5, 6.26], [10.14, 10.32, 2.46], [8.87, 6.94, 5.15], [3.42, 6.01, 10.12]], "Ti": [[8.5, 8.89, 5.41], [8.15, 6.5, 3.51], [0.07, 8.57, 1.74], [8.06, 2.24, 10.09], [5.04, 10.07, 10.53]]}}, "density": {"method": "The volume that VASP's r²SCAN+rVV10 gave after the learned potential's quench.", "known_error": "It was 4% from the measured density (root mean square) in 45 oxide glasses and dense films.", "g_per_cm3": 8.85}, "thermal_conductivity": {"method": "Calculated by the harmonic theory of Allen and Feldman, in r²SCAN+rVV10 without spin, by our plane-wave PAW DFT code. That relaxed the cell's atoms again at its volume, to 0.003 eV/Å, and found its force constants by perturbation theory, at 500 eV and Γ. They were interpolated to 4×4×4 wavevectors, with the long-ranged forces of the Born charges. A mode's diffusivity sums its couplings to the others by the heat flux, and we gave that sum's delta function a Gaussian's standard deviation of 1.2 meV, which is four spacings of the lower half of the modes. The modes have Bose–Einstein statistics, and the structure is frozen at every temperature. Anharmonicity, the long free paths of sound waves, any electrons' heat and a film's interfaces are left out.", "known_error": "It usually reads low, and it failed its check on films. For about 55 bulk oxide glasses at room temperature, it gave a median 0.8 of the measured value, and 0.65 to 1.1 for eight in ten. About a quarter of those were measured as diffusivities, which we multiplied by our own heat capacities. For 19 oxide and nitride films the median was 0.8 too, but that range was 0.5 to 1.6, and it predicted the changes between one laboratory's films no better than assuming none. In–Zn and In–Ga–Zn oxides read 0.45 to 0.75, and no oxide of Hf or Zr could be checked. Other temperatures are nearly unchecked, and the cold values can be much lower still, as Si₃N₄'s was at 100 K.", "at_300_k_w_per_m_k": 0.893, "along_x_y_and_z_at_300_k_w_per_m_k": [0.903, 0.89, 0.887], "by_temperature_w_per_m_k": {"100 K": 0.42, "150 K": 0.591, "200 K": 0.724, "250 K": 0.822, "300 K": 0.893, "400 K": 0.983, "500 K": 1.03, "600 K": 1.06}}, "dielectric_response": {"method": "Perturbation theory in r²SCAN+rVV10 by our DFT code, on a shifted 2×2×2 mesh, with the ions' part from the harmonic modes at Γ. One soft mode can dominate that part in a cell.", "known_error": "These weren't themselves checked against measurements. In 356 oxide cells both constants were a median 2% above those of a method in VASP, whose static constant erred by about 25% against measured oxides. That one was 1.6 to 1.8 times too high for five of nine films with much La or Zr, and only 0.4 to 0.6 of the four highest measured constants, those of Nb₂O₅, SrTa₂O₆, LaLuO₃ and a bismuth borate.", "electronic_dielectric_constant": 4.65, "static_dielectric_constant": 20.5, "mean_born_charges_e": {"Hf": 5.11, "O": -2.54, "Ti": 4.9}}, "run_times": ["r²SCAN+rVV10 relaxation, perturbation theory with a field and Allen–Feldman sums in our DFT code (99 atoms): 900 s on 16 vCPUs (AMD EPYC)."]}